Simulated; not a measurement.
{"formula": "VRh3", "space_group": "Pm-3m", "property": "electric field gradients and quadrupole couplings", "method": {"name": "r²SCAN", "program": "dft", "known_error": "In our tests on 74 crystals, 83 quadrupole couplings of various elements lay typically 10% from the measured ones, and within 25% four times in five, though small ones can be far off."}, "notes": ["The gradients are for atoms at rest. Vzz is the tensor's principal value of largest size.", "The remaining notes are on the crystal's structure and ground state.", "A real form can lie above another if it is made at high pressure or temperature. DFT can also misrank two forms, as r²SCAN puts rutile above anatase, and hcp Co above bcc."], "caution": "The crystal's structure or ground state is in some doubt; see the notes after the results.", "values": {"sites": {"V": {"Vzz_1e21_V_per_m2": 0.0}, "Rh": {"Vzz_1e21_V_per_m2": -2.55, "asymmetry": 0.0, "Vzz_axis": "along ⟨100⟩"}}}, "structure": {"cell": {"a": 3.774}, "sites": [["V", "1a", 0, 0, 0], ["Rh", "3c", 0, 0.5, 0.5]], "relaxed_in": "r²SCAN", "starting_structure": "a measured one from the Crystallography Open Database"}, "ground_state": {"method": "r²SCAN", "program": "dft", "energy_above_hull_meV_per_atom": 9, "magnetic_order": "none"}, "notes_on_the_results": {"notes": ["By Löwdin's projections, Rh's d orbitals hold 8.21 electrons, and dxy + dx²−y² − (dxz + dyz)/2 − dz² is +0.02, with z along the axis of Vzz. These counts move charge from anions to cations, so they compare only between sites with like neighbours, and to about 0.03 electron. A positive imbalance makes Vzz more positive, but uneven p orbitals, which aren't counted, often outweigh it.", "The remaining notes are on the crystal's structure and ground state.", "The crystal lies 9 meV per atom above another structure of this formula, one from the Materials Project in space group P6_3/mmc."]}, "run_times": {"this_property": ["r²SCAN single point with electric field gradients, 2 runs (4 atoms): 7 s (6,750 k-points) and 19 s (19,652 k-points) on 4 vCPUs (AMD EPYC).", "r²SCAN single point (4 atoms, 4,000 k-points): 6 s on 4 vCPUs (AMD EPYC).", "Together these used 2.1 vCPU-minutes."]}}